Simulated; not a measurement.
{"formula": "Cu2ZnSnS4", "space_group": "I-42m", "property": "point defect", "of": {"defect": "Mg on Cu's site"}, "method": {"name": "HSE06 supercell at one k-point, with the atoms held where r²SCAN left them after a search in PBEsol, and corrected for its size", "program": "VASP 6.6.1, with our DFT code for the band gap and the permittivities, and pydefect 0.10.1 for the correction", "known_error": "Twenty donors' levels were 0.13 eV from measured ones on average, but the eight deeper than 0.1 eV were 0.3 off and the worst 1.2."}, "notes": ["Charges from +1 to −1 were calculated, in a supercell of 48 atoms whose images lie 10.1 Å apart. There, at one mean-value k-point, away from Γ, VASP relaxed nine defect structures with PBEsol, and then, with r²SCAN, the best at each charge that the defect held. A relaxation stops, often at its first step in the second functional, once it is predicted to gain under 4 meV more in the first or 8 meV in the second, and that gain is counted. One that runs out of steps may have up to 50 meV left. The size correction (after Kumagai and Oba) uses a static permittivity of 10.5 to 11.2 by axis, from our DFT code's perturbation theory with r²SCAN. That functional gives this crystal a direct gap of only 0.33 eV, so the permittivity is a rough one, from a coarse k-mesh that avoids the points of high symmetry.", "Only the nearest neighbours are listed, so longer bonds may be left out.", "A shallow level's depth isn't the hybrid's own, since the model takes its mass and permittivity from the study in r²SCAN.", "The remaining notes are on the crystal's structure and ground state.", "r²SCAN puts Cu's and Ag's filled d levels too high, so such a compound's gap is typically 0.6 to 1.1 eV too narrow, and can close."], "caution": "Some of these results are doubtful; see the notes after them.", "structure": {"cell": {"a": 5.404, "c": 10.855}, "sites": [["Cu", "4d", 0, 0.5, 0.25], ["Zn", "2a", 0, 0, 0], ["Sn", "2b", 0, 0, 0.5], ["S", "8i", 0.2424, 0.2424, 0.1328]], "relaxed_in": "r²SCAN", "starting_structure": "a calculated one from the Materials Project"}, "values": {"host_band_gap_eV": 1.16, "stable_charges": [1, 0], "transition_levels": [{"charges": "+1/0", "above_valence_band_eV": 1.14, "below_conduction_band_eV": 0.02, "kind": "shallow donor"}]}, "ground_state": {"method": "r²SCAN", "program": "our DFT code", "energy_above_hull_meV_per_atom": 5, "magnetic_order": "none"}, "notes_on_the_results": {"notes": ["VASP then ran HSE06 on two of the defect's structures and on the perfect cell, with the atoms held. Those are the states that were stable in r²SCAN or might become so, and the hybrid hasn't tested any other charge. The valence-band top is the perfect cell's highest level, moved by r²SCAN's step from its k-point to the true top, and the gap of 1.2 eV is HSE06's by our DFT code. These values leave out spin–orbit coupling, which hardly changes the ground state's gap.", "As the Fermi level rises through the gap, the defect's charge goes from +1 to 0. (+1/0) is shallow: no deeper state of its electron was found, and a hydrogen-like model with a calculated band mass of 0.15 free-electron masses binds it by roughly 0.016 eV. No negative state was found to be stable in the gap.", "Counting from the valence-band top, the study from r²SCAN's energies, in the same gap, has (+1/0) shallow, about 0.016 eV from the conduction-band bottom by a hydrogen-like model.", "At a charge of +1, it has 4 S at 2.40 Å, where Cu had 4 S at 2.30 Å.", "At a charge of −1 the extra electrons spread widely from each of the search's usual starting structures that settled in PBEsol, whose conduction band lies too low. So four distorted starting structures were relaxed again at a k-point where that band lies 0.22 eV higher. None gave a settled structure with those electrons localised in the gap. A DX centre isn't ruled out.", "Another form of this crystal is 3 meV per atom lower, so this one may be unstable to a distortion that this supercell can't hold."]}, "run_times": {"this_property": ["Our DFT code, HSE06 single point with band energies (8 atoms, 5×5×5 k-mesh, bands at 1 k-point): 46 s on 16 vCPUs (AMD EPYC).", "Our DFT code, r²SCAN single point with band energies (8 atoms, 147 k-points, bands at 4 k-points): 7 s on 4 vCPUs (AMD EPYC).", "Our DFT code, r²SCAN DFPT permittivity and Born charges with their ground state (8 atoms, 75 k-points): 5.6 min on 4 vCPUs (AMD EPYC).", "Our DFT code, r²SCAN DFPT Γ-point phonons with their ground state (8 atoms, 75 k-points): 5.6 min on 16 vCPUs (AMD EPYC).", "pydefect, finite-size charge corrections, 15 runs: 2 to 3 s each on 4 vCPUs, summing to 36 s.", "Its runs, timed or not, include those on the perfect crystal, and the semilocal search for the defect's structures."]}}